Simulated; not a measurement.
{"formula": "C7H5Cl2NO", "space_group": "Cc", "property": "relaxed structure and formation energy", "method": {"name": "r²SCAN+rVV10", "program": "dft", "known_error": "On molecular and organic crystals with hydrogen in our tests, none with a Hubbard U, it put 14 formation energies 0.1 eV per atom below their measured enthalpies, and made volumes 5% too small, on average. Its competing phases and elements may have used any of our builds. Put on one zero, their energies agreed within 0.13 meV per atom in nine of ten, but about one magnetic run in fifty ended in another state."}, "notes": ["The hull is built from a list of measured and predicted phases of these elements, in the same method. Most of those were relaxed by a learned potential and then loosely by DFT, which in a few left the potential's cell as it was.", "The formation energy leaves out zero-point energy, which matters with so much hydrogen, and in our tests those of compounds rich in N–H bonds lay 0.06 to 0.19 eV per atom below their measured enthalpies.", "The cohesive energy is relative to free atoms, and not to free molecules.", "An organic compound can lie far above the hull and still keep, since its bonds change only over high barriers.", "The groups are judged by their atoms' distances, and leave out bonds to metals.", "A label such as C1 counts that element's sites, in the structure's order.", "The formation energy is relative to graphite, H₂ molecules, O₂ molecules, N₂ molecules and Cl₂ molecules.", "Our list of phases has no other structure of this formula, so none was compared.", "In a crystal of molecules, the gap in r²SCAN+rVV10 was typically 35 to 45% narrower than by G₀W₀ in our tests."], "values": {"formation_energy_eV_per_atom": -0.207, "energy_above_hull_meV_per_atom": 268, "cohesive_energy_eV_per_atom": 4.95, "band_gap_eV": 3.85, "gap_is_direct": false, "least_direct_gap_eV": 4.0, "density_g_per_cm3": 1.66, "volume_Å3_per_atom": 11.85, "magnetic_order": "none", "covalent_groups_of_non_metals_per_formula_unit": {"C7H5Cl2NO": 1}, "dimensions_of_bonding": 0, "is_polar": true, "nearest_neighbours_Å": {"H–N": 1.03, "C–H": 1.08, "C–O": 1.23, "C–N": 1.34, "C–C": 1.38, "C–Cl": 1.73}, "neighbours": {"C1, C5 and C6": "1 H at 1.08 Å and 2 C at 1.38 to 1.40 Å (C–C–C 117 to 119°)", "C2 and C7": "2 C at 1.38 to 1.39 Å (122 to 123° apart) and 1 Cl at 1.73 to 1.74 Å", "C3": "1 H at 1.10 Å, 1 O at 1.23 Å and 1 N at 1.34 Å (O–C–N 127°)", "C4": "1 N at 1.39 Å and 2 C at 1.40 Å", "H1, H2, H4 and H5": "1 C at 1.08 to 1.10 Å", "H3": "1 N at 1.03 Å, facing 1 O at 1.75 Å (N–H···O 162°)", "O": "1 C at 1.23 Å", "N": "1 H at 1.03 Å and 2 C at 1.34 and 1.39 Å (C–N–C 129°)", "Cl1 and Cl2": "1 C at 1.73 to 1.74 Å"}, "lowest_mixture_of_other_formulas": [{"formula": "C", "share_of_atoms": 0.406}, {"formula": "NH4(HCl)3Cl", "space_group": "R3c", "share_of_atoms": 0.25, "formation_energy_eV_per_atom": -0.674, "structure_is_by_analogy": true}, {"formula": "NH4Cl", "space_group": "P-43m", "share_of_atoms": 0.25, "formation_energy_eV_per_atom": -0.706, "structure_is_from": "the Materials Project"}, {"formula": "CO2", "space_group": "Pa-3", "share_of_atoms": 0.094, "formation_energy_eV_per_atom": -1.384, "structure_is_from": "the Materials Project"}], "energy_above_that_mixture_meV_per_atom": 268}, "measured": ["Measured at 213 K: a = 7.943 Å, b = 14.724 Å, c = 7.292 Å and β = 109.53° (Inorganic Chemistry, 2004; COD 4311885). The relaxed volume is 5.6% smaller. In the measured cell, the relaxed fractional coordinates put every atom but H within 0.14 Å of its measured place, and every H within 0.23 Å. A measured place of H is often rough, above all where it was found with X-rays, which hardly see H and put it too near the atom that it is bonded to.", "Measured: volume 12.56 Å³/atom (213 K, diffraction)."], "structure": {"cell": {"a": 7.831, "b": 14.503, "c": 7.033, "beta": 108.22}, "sites": [["C", "4a", 0, 0.0232, 0], ["C", "4a", 0.0144, 0.072, 0.5098], ["C", "4a", 0.024, 0.2301, 0.0017], ["C", "4a", 0.1476, 0.0753, 0.1109], ["C", "4a", 0.1677, 0.118, 0.6241], ["C", "4a", 0.3042, 0.0316, 0.228], ["C", "4a", 0.3113, 0.0636, 0.7329], ["H", "4a", 0.0623, 0.302, 0.0434], ["H", "4a", 0.1748, 0.1925, 0.6279], ["H", "4a", 0.2528, 0.2044, 0.2176], ["H", "4a", 0.3785, 0.4438, 0.409], ["H", "4a", 0.4197, 0.0716, 0.313], ["O", "4a", 0.3855, 0.2904, 0.3676], ["N", "4a", 0.1472, 0.1714, 0.1143], ["Cl", "4a", 0.3311, 0.3638, 0.8694], ["Cl", "4a", 0.5075, 0.1158, 0.8799]], "relaxed_in": "r²SCAN+rVV10", "before_relaxation": {"source": "a measured one from the Crystallography Open Database", "space_group": "Cc", "cell": {"a": 7.943, "b": 14.724, "c": 7.292, "beta": 109.53}, "sites": [["C", "4a", 0, 0.0261, 0], ["C", "4a", 0.0078, 0.0673, 0.5056], ["C", "4a", 0.0339, 0.2302, 0.0103], ["C", "4a", 0.1479, 0.0752, 0.1143], ["C", "4a", 0.155, 0.1153, 0.6174], ["C", "4a", 0.3007, 0.0303, 0.2293], ["C", "4a", 0.3016, 0.0639, 0.7297], ["H", "4a", 0.0603, 0.2918, 0.0399], ["H", "4a", 0.157, 0.1791, 0.6183], ["H", "4a", 0.2448, 0.1948, 0.201], ["H", "4a", 0.3969, 0.4438, 0.4208], ["H", "4a", 0.4014, 0.0631, 0.3053], ["O", "4a", 0.3934, 0.2864, 0.3764], ["N", "4a", 0.1506, 0.1709, 0.1161], ["Cl", "4a", 0.3217, 0.3723, 0.861], ["Cl", "4a", 0.4928, 0.1196, 0.8741]]}}, "notes_on_the_results": {"notes": ["DFT reaches this structure both by itself and after a learned potential has taken the relaxation's first steps. No distortion of lower symmetry was looked for, except any that an order of spins or orbitals brings, so the crystal may be unstable against one.", "Its volume ends 6% smaller than in the measured structure from which it began. The calculation leaves out thermal and zero-point expansion.", "The strongest bonds, judged by their lengths, form separate C₇H₅ONCl₂ groups, and the shortest contact between those is H–O at 1.75 Å. Between atoms other than H it is O–N at 2.75 Å.", "No moments survive from a start with parallel spins.", "The band gap is indirect, from the zone-boundary point k = (0, 1, 0) to Γ. The least direct gap lies at a point near k = (0, 0.18, 0). Here k is in the reciprocal axes of the conventional cell."]}, "run_times": {"relaxation_and_ground_state": ["The learned potential PET-MAD, first guess at the structure, which DFT may not use (32 atoms): 18 s on 4 vCPUs (AMD EPYC).", "r²SCAN+rVV10 single point, 2 runs (32 atoms, spin-polarised): 12 s (3×3×3 k-mesh) and 15 s (24 k-points) on 16 vCPUs (AMD EPYC).", "r²SCAN+rVV10 relaxation, 5 runs (32 atoms): from 10 s (24 k-points, 2 steps) to 25 s (3×3×3 k-mesh, 12 steps) on 16 vCPUs (AMD EPYC), summing to 76 s.", "r²SCAN+rVV10 single point with band energies, 3 runs (32 atoms, 24 k-points): from 10 s (bands at 8 k-points) to 17 s (bands at 80 k-points) on 16 vCPUs (AMD EPYC), summing to 38 s.", "Together these used 39 vCPU-minutes."]}}